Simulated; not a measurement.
{"formula": "Cs3AsS4", "space_group": "Pnma", "property": "point defect", "of": {"defect": "Ba on Cs's site", "site": ["Cs", "8d", 0.0373, 0.5391, 0.2956]}, "method": {"name": "r²SCAN+rVV10 supercell at one k-point, searched from several starting structures in PBEsol, corrected for its size, and set against HSE06's band edges", "program": "VASP 6.6.1, with our DFT code for the band edges and the permittivity, and pydefect 0.10.1 for the correction"}, "notes": ["Charges from +1 to −3 were calculated, in a supercell of 64 atoms whose images lie 13.7 Å apart. There, at one mean-value k-point, away from Γ, VASP relaxed 22 defect structures with PBEsol, and then, with r²SCAN+rVV10, the best at each charge that the defect held. A relaxation stops, often at its first step in the second functional, once it is predicted to gain under 4 meV more in the first or 8 meV in the second, and that gain is counted. One that runs out of steps may have up to 50 meV left. The size correction (after Kumagai and Oba) uses a static permittivity of 6.5 to 8.5 by axis. Of two sites it is on the one that is lowest at a charge of +1, by 0.69 eV in PBEsol. Its other charges were started only there, and on another site its levels may differ.", "This Ba has its usual valence at a charge of +1, so at −1 and −3 the last electrons may be trapped on the host's atoms beside it. Only the nearest neighbours are listed, so longer bonds may be left out. HSE06 often makes so wide a gap too narrow, by a few tenths of an eV or, in the widest, by over 2 eV, so levels may lie further from one edge or both than is given, and one just inside the true gap may be missed. The edges' error also passes into the formation energies of charged states, and of those with a shallow or localised carrier.", "The remaining notes are on the crystal's structure and ground state.", "The gap in r²SCAN+rVV10 is typically 20 to 30% too narrow, by our tests."], "caution": "Some of these results are doubtful; see the notes after them.", "structure": {"cell": {"a": 9.691, "b": 11.579, "c": 9.68}, "sites": [["Cs", "4c", 0.1577, 0.25, 0.0938], ["Cs", "8d", 0.0373, 0.5391, 0.2956], ["As", "4c", 0.2255, 0.25, 0.522], ["S", "4c", 0.018, 0.25, 0.4343], ["S", "4c", 0.2129, 0.25, 0.746], ["S", "8d", 0.1682, 0.5948, 0.9551]], "relaxed_in": "r²SCAN+rVV10", "starting_structure": "a calculated one from the Alexandria database"}, "values": {"host_band_gap_eV": 3.47, "stable_charges": [1], "further_charges_may_be_stable": true, "transition_levels": [], "formation_energy_with_fermi_level_at_valence_band_top_eV": {"+1": -1.4}, "formation_energy_with_fermi_level_in_mid_gap_eV": 0.34, "growth_for_these_energies": {"favours_the_defect": "most", "chemical_potentials_from_elements_at_0_K_eV": {"Ba": -4.24, "Cs": -2.09}, "in_equilibrium_with": ["elemental As", "solid BaS from the Materials Project", "solid Ba₂As₂S₅ from the Materials Project"]}}, "ground_state": {"method": "r²SCAN+rVV10", "program": "our DFT code", "energy_above_hull_meV_per_atom": 0, "magnetic_order": "none"}, "notes_on_the_results": {"notes": ["Aligned by the mean electrostatic potential, HSE06's valence-band top lies 0.44 eV below r²SCAN+rVV10's, and its conduction-band bottom 0.33 eV above r²SCAN+rVV10's, whose gap is 2.70 eV with the supercell's settings. Unless it is said below, a deep level stays put while those edges move, so its depth changes by that edge's shift.", "At a charge of +1, it has 7 S at 3.24 to 3.45 Å and 1 As at 3.78 Å, where Cs had 7 S at 3.47 to 3.62 Å, 1 As at 3.95 Å and 2 Cs at 4.05 to 4.12 Å (of which 2 Cs are now 4.26 to 4.43 Å away). At a charge of −1, it has 7 S at 3.01 to 3.41 Å and 1 As at 3.80 Å, where Cs had 7 S at 3.47 to 3.62 Å, 1 As at 3.95 Å and 2 Cs at 4.05 to 4.12 Å (of which 2 Cs are now 4.34 Å away), and 2 S atoms have moved 0.9 to 1.0 Å off their sites, and two S have formed a bond of 2.18 Å. At a charge of −3, it has 7 S at 3.04 to 3.36 Å, 1 As at 3.84 Å and 1 Cs at 4.10 Å, where Cs had 7 S at 3.47 to 3.62 Å, 1 As at 3.95 Å and 2 Cs at 4.05 to 4.12 Å (of which 1 Cs is now 4.32 Å away), and 3 S atoms have moved 0.9 to 1.0 Å off their sites, and two S have formed a bond of 2.14 Å.", "The following capture's numbers are only for information, and aren't settled, since the energy of one of its two charges isn't. At a charge of −1 the defect can capture a hole from the valence-band top, which frees 2.51 eV. The atoms then move, by 10.2 amu^½ Å in mass-weighted distance, and give 0.84 eV to phonons, so the emission peaks at 1.67 eV. Of that relaxation, 0.19 eV is the correction for the cell's size, mostly for the ions' polarisation beyond it. The motion and its forces are only those within the cell. By the forces that set off that motion, the phonons' mean energy is 19 meV, and so the Huang–Rhys factor is 43. That makes the band 0.30 eV wide at half its height in the cold, and 0.50 eV at 300 K. The two states' parabolas cross 0.84 eV up, which is the classical barrier to capture without light. Any error in HSE06's gap passes into these energies. This capture is at the level (0/−1), 2.51 eV above the valence-band top and 0.96 eV below the conduction-band bottom. That isn't among the levels above, since the state at a charge of 0 misses being stable by 0.07 eV where it comes nearest. In that state, with one unpaired electron and 91% of the atoms' spin on four S and one As, it has 7 S at 3.14 to 3.57 Å, 1 As at 3.84 Å and 1 Cs at 4.22 Å, where Cs had 7 S at 3.47 to 3.62 Å, 1 As at 3.95 Å and 2 Cs at 4.05 to 4.12 Å (of which 1 Cs is now 4.46 Å away).", "At a charge of −1, but for the move of the conduction-band bottom to HSE06's, electrons are bound hardly more deeply than in the perfect crystal, if at all, and may lie on the host. So that charge isn't counted. At a charge of −3, but for the move of the conduction-band bottom to HSE06's, electrons are bound hardly more deeply than in the perfect crystal, if at all, and may lie on the host. So that charge isn't counted. Whether a charge more negative than +1 is stable isn't known, since that turns on an energy that this method can't give.", "These numbers aren't settled, and are only for information. With the Fermi level at the valence-band top, the formation energy came out at 1.25 eV at a charge of 0, 3.76 eV at −1, 7.14 eV at −2 and 10.52 eV at −3. Counted from the valence-band top, the runs put the level (+1/−1) at 2.58 eV and the level (−1/−3) at 3.38 eV.", "With the Fermi level less than 1.40 eV above the valence-band top its energy is below zero, so it would form until it had pushed the Fermi level back."], "on_the_method": {"known_error": "Twenty donors' levels were 0.15 eV from measured ones on average, but the seven deeper than 0.1 eV were 0.4 off and the worst 1.4; formation energies were 0.5 eV off for Schottky and Frenkel pairs, nearly all in halides, and a like calculation of neutral oxygen vacancies was 0.8 eV off."}}, "run_times": {"this_property": ["Our DFT code, r²SCAN single point (32 atoms, 8 k-points): 21 s on 4 vCPUs (Intel Xeon).", "Our DFT code, r²SCAN single point (32 atoms, 36 k-points): 8 s on 16 vCPUs (AMD EPYC).", "Our DFT code, r²SCAN single point with band energies, 3 runs (32 atoms): from 9 s (3×3×3 k-mesh, bands at 4 k-points) to 41 s (8 k-points, bands at 46 k-points) on 16 vCPUs, summing to 64 s.", "Our DFT code, HSE06 single point (32 atoms, 4 k-points): 92 s on 32 vCPUs (Intel Xeon).", "Our DFT code, r²SCAN DFPT Γ-point phonons, permittivity and Born charges with their ground state (32 atoms, 3×3×3 k-mesh, further k-points of its own for the field's response): 3.9 min on 16 vCPUs (Intel Xeon).", "pydefect, finite-size charge corrections, 24 runs: 2 to 3 s each on 4 vCPUs, summing to 62 s.", "Its runs, timed or not, include those on the perfect crystal, and any on an element, but not those behind its hull of competing phases."]}}